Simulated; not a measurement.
{"formula": "Ta2Nb5", "space_group": "C2/m", "property": "relaxed structure and formation energy", "method": {"name": "r²SCAN", "program": "dft", "known_error": "On alloys and other crystals with few anions or none in our tests, it missed measured formation enthalpies by 0.05 eV per atom and volumes by 1.5% on average. Its competing phases and elements may have used any of our builds. Put on one zero, their energies agreed within 0.13 meV per atom in nine of ten, but about one magnetic run in fifty ended in another state."}, "notes": ["A learned potential took the relaxation's first steps, and DFT finished it. No distortion of lower symmetry was looked for, except any that an order of spins or orbitals brings, so the crystal may be unstable against one.", "The values with spin–orbit coupling rest on a further run, with no atom moved. All the others leave it out.", "The hull is built from a list of measured and predicted phases of these elements, in the same method. Most of those were relaxed by a learned potential and then loosely by DFT, which in a few left the potential's cell as it was.", "In our tests the cohesive energies of 22 transition metals missed by 0.4 eV per atom on average, and a compound carries its elements' errors in proportion.", "The states at the Fermi level are averaged over about 0.1 eV.", "A label such as Nb1 counts that element's sites, in the structure's order.", "The formation energy is relative to bcc Ta and bcc Nb."], "values": {"formation_energy_eV_per_atom": -0.002, "energy_above_hull_meV_per_atom": 2, "cohesive_energy_eV_per_atom": 6.87, "band_gap_eV": 0.0, "states_at_fermi_level_per_eV_per_atom": 1.32, "unenhanced_sommerfeld_coefficient_mJ_per_K2_per_mol_of_atoms": 3.12, "density_g_per_cm3": 10.87, "volume_Å3_per_atom": 18.03, "magnetic_order": "none", "formation_energy_with_spin_orbit_eV_per_atom": -0.004, "band_gap_with_spin_orbit_eV": 0.0, "states_at_fermi_level_with_spin_orbit_per_eV_per_atom": 1.33, "dimensions_of_bonding": 3, "is_polar": false, "nearest_neighbours_Å": {"Nb–Nb": 2.79, "Ta–Nb": 2.85}, "neighbours": {"Ta": "12 Nb (7 at 2.85 to 2.90 and 5 at 3.25 to 3.31 Å) and 2 Ta at 2.91 and 3.25 Å", "Nb1": "10 Nb (4 at 2.81 to 2.83 and 6 at 3.31 to 3.35 Å) and 4 Ta at 2.85 Å", "Nb2": "9 Nb (5 at 2.79 to 2.86 and 4 at 3.31 to 3.36 Å) and 5 Ta (1 at 2.88, 2 at 2.89 and 2 at 3.29 Å)", "Nb3": "9 Nb (6 at 2.81 to 2.90 and 3 at 3.32 to 3.35 Å) and 5 Ta (2 at 2.88 to 2.90 and 3 at 3.25 to 3.31 Å)"}, "lowest_mixture_of_other_formulas": [{"formula": "Ta3Nb13", "space_group": "Amm2", "share_of_atoms": 0.538, "formation_energy_eV_per_atom": -0.003, "structure_is_from": "Alexandria"}, {"formula": "Ta2Nb3", "space_group": "C2/m", "share_of_atoms": 0.462, "formation_energy_eV_per_atom": -0.005, "structure_is_by_analogy": true}], "energy_above_that_mixture_meV_per_atom": 2}, "structure": {"cell": {"a": 9.859, "b": 4.693, "c": 5.485, "beta": 95.87}, "sites": [["Ta", "4i", 0.4286, 0, 0.7196], ["Nb", "2a", 0, 0, 0], ["Nb", "4i", 0.1395, 0, 0.5742], ["Nb", "4i", 0.2811, 0, 0.1501]], "relaxed_in": "r²SCAN", "before_relaxation": {"source": "a guess, made by putting other elements into another crystal's structure, and relaxing or resizing it with learned potentials", "space_group": "C2/m", "cell": {"a": 9.935, "b": 4.659, "c": 5.542, "beta": 96.04}, "sites": [["Ta", "4i", 0.4291, 0, 0.7183], ["Nb", "2a", 0, 0, 0], ["Nb", "4i", 0.1401, 0, 0.5742], ["Nb", "4i", 0.2825, 0, 0.1484]]}}, "notes_on_the_results": {"notes": ["Another structure of this formula, one from Alexandria in space group I4/mmm, lies 1 meV per atom above the crystal, which counts as a tie, and has nearly the same volume.", "The relaxed crystal is itself among the listed phases, one built by analogy with a form of Ta₂Nb₃W₂.", "No lower state came from starting with parallel or opposed spins."]}, "run_times": {"relaxation_and_ground_state": ["The learned potential PET-MAD, first guess at the structure, which DFT may not use (7 atoms): 14 s on 4 vCPUs (AMD EPYC).", "r²SCAN single point, 19 runs (7 atoms): from 9 s (288 k-points, light settings) to 29 s (288 k-points, spin-polarised, light settings) on 4 vCPUs (AMD EPYC), summing to 5.7 min.", "r²SCAN single point (7 atoms, 750 k-points): 10 s on 16 vCPUs (AMD EPYC).", "r²SCAN relaxation, 2 runs (7 atoms, 6 steps): 11 s (300 k-points) and 21 s (750 k-points) on 16 vCPUs (AMD EPYC).", "r²SCAN single point with band energies (7 atoms, 384 k-points, bands at 501 k-points): 14 s on 16 vCPUs (AMD EPYC).", "r²SCAN single point with density of states (7 atoms, 162 k-points, 1,296-point k-mesh for the density of states): 10 s on 16 vCPUs (AMD EPYC).", "r²SCAN+SOC single point with density of states (7 atoms, 162 k-points, 1,296-point k-mesh for the density of states): 31 s on 16 vCPUs (AMD EPYC).", "Together these used 49 vCPU-minutes."]}}